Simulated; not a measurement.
{"formula": "MgS", "space_group": "Fm-3m", "property": "the electronic and static permittivities, Born charges and optical vibrations at Γ", "method": {"name": "a repeat of the dielectric response, starting from the crystal as relaxed in r²SCAN", "program": "VASP 6.6.1", "run_in": "r²SCAN", "the_first_calculation_was_run_in": "r²SCAN", "as_run": ["VASP calculated the response to a field from finite fields, and the vibrations at Γ from displacements in r²SCAN, for the crystal as our DFT code relaxed it."], "by_quantity": ["birefringence: r²SCAN, of the electrons alone, at long wavelengths; in size", "refractive index: r²SCAN, of the electrons alone, at long wavelengths"], "the_first_calculation_in_general": "Perturbation theory gives the electronic permittivity and, except in most magnets, the Born charges. Where it can't take the ground state's functional, another stands in. Harmonic vibrations give the ions' part. Against measurements, r²SCAN's electronic permittivity was typically 5% off (HSE06's 2%), at worst 31% high or 66% low, and the top frequency 3%. Across 120 crystals, r²SCAN's static permittivity was typically 4% off below 20, and 21% above. Our DFT code gives the electrons' response and force constants. A repeat uses VASP. Our own scripts take slopes where runs give only forces or Berry phases, impose symmetry and sum rules, find the modes, and apply Gonze and Lee's formulas.", "caveats": ["VASP's response to a field is on a fixed k-mesh, and unlike our DFT code's has no test of its own error."]}, "notes": ["VASP calculated the response to a field from finite fields, and the vibrations at Γ from displacements in r²SCAN, for the crystal as our DFT code relaxed it.", "VASP's response to a field is on a fixed k-mesh, and unlike our DFT code's has no test of its own error. We set its finite fields up to 2.5 times as strong as those from which VASP warns of tunnelling."], "structure": {"cell": {"a": 5.204}, "sites": [["Mg", "4a", 0, 0, 0], ["S", "4b", 0.5, 0.5, 0.5]], "relaxed_in": "r²SCAN", "starting_structure": "a measured one from the Crystallography Open Database"}, "values": {"electronic_permittivity": 4.81, "static_permittivity": 14.4, "refractive_index": 2.193, "birefringence": 0, "lowest_optical_vibration_at_Γ_in_cm⁻¹": 235, "highest_vibration_at_Γ_without_the_longitudinal_shift_in_cm⁻¹": 235, "highest_vibration_at_Γ_with_the_longitudinal_shift_in_cm⁻¹": 407}, "notes_on_the_results": {"notes": ["Electronic permittivity ε∞, with the ions held: 4.81. Well below the gap and above the vibrations, the mean gives a refractive index of 2.193.", "Born charges in e, as means over directions: Mg +2.29, S −2.29.", "Static permittivity, with the ions free and the cell held: 14.4. The ions' part comes from the vibration at 235 cm⁻¹, whose kinetic energy is 57% Mg and 43% S.", "Optical vibrations at Γ, without the longitudinal shift, in cm⁻¹: 235* (×3). Those marked * are infrared-active. With the field that a long polar wave brings, the highest frequency in any direction is 407 cm⁻¹."]}, "run_times": {"this_calculation": ["VASP, r²SCAN finite-field permittivity and Born charges with their ground state (2 atoms, 6×6×6 k-mesh): 5.0 min on 16 vCPUs (Intel Xeon).", "VASP, r²SCAN forces in one displaced cell for Γ phonons, 2 runs (2 atoms, 6×6×6 k-mesh): 14 to 16 s each on 16 vCPUs (AMD EPYC).", "Together these used 87 vCPU-minutes."]}}